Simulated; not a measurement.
{"formula": "BaLa2In2Se7", "space_group": "Pbam", "property": "effective masses", "method": {"name": "r²SCAN+rVV10 without spin–orbit coupling or phonons, as the bare bands' conductivity masses, averaged over each edge's carriers at 300 K", "program": "The DFT code and BoltzTraP2 26.3.1", "known_error": "In our tests against HSE06 with spin–orbit coupling, r²SCAN's mean masses were 8% off for the electrons of 12 semiconductors and 13% off for the holes of nine, which were mostly too light."}, "notes": ["A carrier's mass is the harmonic mean over directions.", "The distance to the next band is the least at one k-point, among the states within 0.1 eV of the edge.", "Spin–orbit coupling on its heavy atoms can change the masses markedly.", "The remaining notes are on the crystal's structure and ground state.", "The gap in r²SCAN+rVV10 is typically 20 to 30% too narrow, by our tests."], "values": {"electron_mass_mₑ": 0.2, "electron_masses_by_direction_mₑ": {"along c": 0.16, "along b": 0.22, "along a": 0.24}, "electron_density_of_states_mass_mₑ": 0.2, "effective_density_of_conduction_states_at_300_K_per_cm3": 2.2e+18, "conduction_bottom_at": "Γ", "distance_to_the_next_conduction_band_eV": 0.31, "hole_mass_mₑ": 0.58, "hole_masses_by_direction_mₑ": {"along a": 0.26, "along c": 1.2, "along b": 1.8}, "hole_density_of_states_mass_mₑ": 0.74, "effective_density_of_valence_states_at_300_K_per_cm3": 1.6e+19, "valence_top_at": "Γ", "distance_to_the_next_valence_band_eV": 0.04}, "structure": {"cell": {"a": 12.138, "b": 12.955, "c": 4.207}, "sites": [["Ba", "2a", 0, 0, 0], ["La", "4g", 0.1184, 0.3566, 0], ["In", "4h", 0.2132, 0.6207, 0.5], ["Se", "2d", 0, 0.5, 0.5], ["Se", "4g", 0.1409, 0.717, 0], ["Se", "4h", 0.08, 0.1939, 0.5], ["Se", "4h", 0.2109, 0.9344, 0.5]], "relaxed_in": "r²SCAN+rVV10", "starting_structure": "a calculated one from the Open Quantum Materials Database"}, "ground_state": {"method": "r²SCAN+rVV10", "program": "dft", "energy_above_hull_meV_per_atom": 0, "magnetic_order": "none"}, "run_times": {"this_property": ["r²SCAN+rVV10 single point with band energies, 6 runs (24 atoms, 20 k-points): from 14 s (bands at 24 k-points) to 91 s (bands at 320 k-points) on 16 vCPUs (AMD EPYC), summing to 6.3 min.", "BoltzTraP2, band interpolation and Boltzmann transport (24 atoms, 7 bands, 531 irreducible k-points): 10 s on 4 vCPUs (AMD EPYC).", "Together these used 1.7 vCPU-hours."]}}